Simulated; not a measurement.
{"formula": "EuLuF5", "space_group": "C2/c", "property": "relaxed structure and formation energy", "method": {"name": "r²SCAN", "program": "dft", "known_error": "On oxides and halides in our tests, it missed measured formation enthalpies by 0.07 eV per atom and volumes by 1% on average. Its competing phases and elements may have used any of our builds. Put on one zero, their energies agreed within 0.13 meV per atom in nine of ten, but about one magnetic run in fifty ended in another state."}, "notes": ["A learned potential took the relaxation's first steps, and DFT finished it. No distortion of lower symmetry was looked for, except any that an order of spins or orbitals brings, so the crystal may be unstable against one.", "The hull is built from a list of measured and predicted phases of these elements, in the same method. Most of those were relaxed by a learned potential and then loosely by DFT, which in a few left the potential's cell as it was.", "A label such as F1 counts that element's sites, in the structure's order.", "Our list of phases has no other structure of this formula, so none was compared.", "r²SCAN can make the volume of a compound of divalent Eu 5% too small.", "r²SCAN can choose the wrong magnetic order, or give one to a crystal that really has none."], "caution": "Some of these results are doubtful; see the notes after them.", "values": {"formation_energy_eV_per_atom": -4.283, "energy_above_hull_meV_per_atom": 0, "cohesive_energy_eV_per_atom": 5.84, "band_gap_eV": 1.29, "gap_is_direct": false, "least_direct_gap_eV": 1.31, "density_g_per_cm3": 7.57, "volume_Å3_per_atom": 13.23, "magnetic_order": "ferromagnetic", "kind_of_order_is_decided_in_this_method": false, "net_moment_μB_per_formula_unit": 7.0, "dimensions_of_bonding": 3, "is_polar": false, "nearest_neighbours_Å": {"Lu–F": 2.2, "Eu–F": 2.54}, "neighbours": {"Eu": "10 F (6 at 2.54, 2 at 2.60 and 2 at 2.92 Å)", "Lu": "8 F at 2.20 to 2.25 Å [LuF₈ square antiprism]", "F1": "2 Lu at 2.25 Å (143° apart) and 2 Eu at 2.92 Å", "F2": "1 Lu at 2.23 Å and 3 Eu (2 at 2.54 and 1 at 2.60 Å)", "F3": "2 Lu at 2.20 and 2.24 Å (111° apart) and 1 Eu at 2.54 Å"}, "shortest_distances_of_other_pairs_Å": {"Lu–Lu": 3.66, "Eu–Lu": 3.76}, "lowest_mixture_of_other_formulas": [{"formula": "EuLu2F8", "space_group": "C2/m", "share_of_atoms": 0.786, "formation_energy_eV_per_atom": -4.317, "structure_is_from": "Alexandria"}, {"formula": "EuF2", "space_group": "Fm-3m", "share_of_atoms": 0.214, "formation_energy_eV_per_atom": -4.09, "structure_is_from": "the Materials Project"}], "energy_above_that_mixture_meV_per_atom": -15}, "structure": {"cell": {"a": 4.267, "b": 15.496, "c": 5.61, "beta": 93.04}, "sites": [["Eu", "4e", 0, 0.1745, 0.25], ["Lu", "4e", 0, 0.4241, 0.25], ["F", "4e", 0, 0.8776, 0.25], ["F", "8f", 0.01, 0.3118, 0.0032], ["F", "8f", 0.2331, 0.4633, 0.6002]], "relaxed_in": "r²SCAN", "before_relaxation": {"source": "a guess, made by putting other elements into another crystal's structure, and relaxing or resizing it with learned potentials", "space_group": "C2/c", "cell": {"a": 4.226, "b": 15.36, "c": 5.593, "beta": 93.24}, "sites": [["Eu", "4e", 0, 0.174, 0.25], ["Lu", "4e", 0, 0.4245, 0.25], ["F", "4e", 0, 0.8787, 0.25], ["F", "8f", 0.0102, 0.3128, 0.0053], ["F", "8f", 0.2315, 0.4638, 0.5991]]}}, "notes_on_the_results": {"notes": ["The lowest orders that were compared lie within 1 meV per magnetic atom of each other, so in this method the crystal would order only below about 10 K, if at all, unless other pairs of spins couple more strongly.", "Through its 10 F, Eu shares faces with 2 Lu, edges with 6 Eu and 3 Lu, and corners with 2 Eu and 2 Lu. Through its 8 F, Lu shares faces with 2 Eu, edges with 3 Eu and 2 Lu, and corners with 2 Eu and 2 Lu.", "The formation energy is relative to distorted bcc Eu (antiferromagnetic in r²SCAN), hcp Lu (ferromagnetic in r²SCAN, unlike the real metal; the moments lower that metal by about 25 meV per Lu atom) and F₂ molecules.", "The relaxed crystal is itself among the listed phases, one built by analogy with a form of BaYF₅.", "The magnetic order is undecided, since the lowest states are too close to rank with confidence.", "The gap depends on the order: in r²SCAN and on the same k-points, another state, with opposed spins and no net moment, has a gap that is 0.11 eV wider.", "The band gap is indirect, from a point near k = (0.4, 0.02, 0.23) to Γ. Both edges of the gap belong to the majority spin. The least direct gap within one spin lies at Γ. r²SCAN puts europium's filled 4f states too high, so the real gap may be much wider than r²SCAN's. Here k is in the reciprocal axes of the conventional cell."]}, "run_times": {"relaxation_and_ground_state": ["The learned potential PET-OMat, first guess at the structure, which DFT may not use (14 atoms): 8 s on 4 vCPUs (Intel Xeon).", "r²SCAN single point, 7 runs (spin-polarised): from 11 s (14 atoms, 36 k-points, light settings) to 29 s (14 atoms, 48 k-points) on 4 vCPUs (Intel Xeon), summing to 2.1 min.", "r²SCAN single point, 8 runs (spin-polarised): from 9 s (28 atoms, 18 k-points, light settings) to 36 s (28 atoms, 120 k-points) on 16 vCPUs (Intel Xeon), summing to 2.3 min.", "r²SCAN relaxation (14 atoms, 48 k-points, spin-polarised, 6 steps): 14 s on 16 vCPUs (Intel Xeon).", "r²SCAN single point with band energies, 2 runs (14 atoms, 240 k-points, spin-polarised): 15 s (bands at 20 k-points) and 35 s (bands at 95 k-points) on 16 vCPUs (Intel Xeon).", "Together these used 63 vCPU-minutes."]}}